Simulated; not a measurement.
{"formula": "NaPb2IO6", "space_group": "Fm-3m", "property": "lattice thermal conductivity", "of": {"temperature_K": 300}, "method": {"name": "harmonic phonons by finite displacements in r²SCAN", "program": "Our DFT code for the forces and phonopy 4.13 for the interpolation, with our own scripts for the force constants and sums", "known_error": "In our tests of r²SCAN, 11 of 136 crystals with a measured structure had an imaginary mode, and in 7 crystals whose lowest mode was at 20i to 73i cm⁻¹, VASP's lay within 9 cm⁻¹ of it."}, "notes": ["The vibrations are calculated without spin–orbit coupling, which can shift them with such heavy atoms.", "The remaining notes are on the crystal's structure and ground state.", "A real form can lie above another if it is made at high pressure or temperature. DFT can also misrank two forms, as r²SCAN puts rutile above anatase, and hcp Co above bcc.", "The gap in r²SCAN is typically 20 to 30% too narrow, by our tests.", "With spin–orbit coupling a gap in r²SCAN is usually too narrow, so it needn't be nearer the real one than the gap without."], "caution": "Some of these results are doubtful; see the notes after them.", "values": {"conductivity_W_per_m_K": null}, "structure": {"cell": {"a": 8.165}, "sites": [["Na", "4a", 0, 0, 0], ["Pb", "8c", 0.25, 0.25, 0.25], ["I", "4b", 0.5, 0.5, 0.5], ["O", "24e", 0.2707, 0, 0]], "relaxed_in": "r²SCAN", "starting_structure": "a calculated one from the Materials Project"}, "ground_state": {"method": "r²SCAN", "program": "our DFT code", "energy_above_hull_meV_per_atom": 31, "magnetic_order": "none"}, "notes_on_the_results": {"notes": ["No conductivity was calculated, since the Boltzmann equation needs every phonon to be real.", "There are imaginary modes at 8 of the 8 wavevectors that were calculated. The lowest calculated mode is 148i cm⁻¹ at Γ. It has 100% of its kinetic energy on O. O moves furthest. So the crystal would distort at 0 K, unless zero-point motion prevents it. Heat can make such a structure stable, which harmonic phonons can't show.", "The remaining notes are on the crystal's structure and ground state.", "The crystal lies 31 meV per atom above another structure of this formula, one from the Materials Project in space group P2_1/c."]}, "run_times": {"this_property": ["Our DFT code, r²SCAN single point, 13 runs: from 6 s (10 atoms, 4×4×4 k-mesh) to 27 s (20 atoms, 32 k-points) on 4 vCPUs (Intel Xeon), summing to 3.8 min.", "Our DFT code, r²SCAN single point, 27 runs (40 atoms, 16 k-points): 9 to 25 s each on 16 vCPUs, summing to 7.0 min.", "Our DFT code, r²SCAN DFPT permittivity and Born charges with their ground state (10 atoms, 4×4×4 k-mesh, further k-points of its own for the field's response): 15 s on 4 vCPUs (Intel Xeon).", "phonopy, phonon spectrum and thermal properties from given force constants (10 atoms): 2 s on 4 vCPUs (Intel Xeon).", "phonopy, phonon density of states from given force constants (10 atoms): 3 s on 4 vCPUs (Intel Xeon).", "Together these used 2.1 vCPU-hours."]}}